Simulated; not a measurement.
{"formula": "Co2MnSi", "space_group": "Fm-3m", "property": "dilute substitutional solute", "of": {"solute": "Te"}, "method": {"name": "r²SCAN supercell, relaxed in a fixed cell and corrected for its strain", "program": "dft", "known_error": "In pure non-magnetic metals, plain r²SCAN missed 22 measured heats of solution by 0.13 eV on average and up to 0.5, 32 changes of volume by 0.6 Å³ and up to 3.8, with transition metals' the worst, and 18 bindings with a vacancy by 0.07 eV and up to 0.2, and all three heats at saturation were 0.3 to 0.7 eV too high; no compound was checked; no magnet was checked in this functional."}, "notes": ["One atom of Te took the place of one of Si or Mn or Co in a ferromagnetic supercell of 64 atoms that repeats every 9.7 Å, and the atoms were relaxed in the fixed cell. Each of three unlike sites was calculated.", "No site between the atoms was calculated. Each relaxation kept its starting symmetry, so a lower form with less would have been missed. Zero-point motion and the entropy of vibrations are left out.", "The remaining notes are on the crystal's structure and ground state.", "r²SCAN can give a metal moments that are too large, or that the real one lacks, and can choose the wrong order."], "caution": "Some of these results are doubtful; see the notes after them.", "values": {"replaces": "Si", "heat_of_solution_from_its_element_eV": 1.03, "chemical_potential_of_the_replaced_atom_for_that_heat_from_its_element_eV": -1.51, "heat_of_solution_at_saturation_eV": 1.75, "change_of_volume_Å3_per_solute_atom": 10.8}, "structure": {"cell": {"a": 5.584}, "sites": [["Co", "8c", 0.25, 0.25, 0.25], ["Mn", "4a", 0, 0, 0], ["Si", "4b", 0.5, 0.5, 0.5]], "relaxed_in": "r²SCAN", "starting_structure": "a calculated one from the Materials Project"}, "ground_state": {"method": "r²SCAN", "program": "dft", "energy_above_hull_meV_per_atom": 0, "magnetic_order": "ferromagnetic"}, "notes_on_the_results": {"notes": ["Its heat of solution on Si is 1.03 eV, counted from trigonal Te (space group P3_121). That is for the growth of the host that favours the solute most, with a chemical potential, counted from the element at 0 K, of −1.51 eV for Si, in equilibrium with solid MnCo₂ from our own calculations. It would be 2.67 eV on Mn and 4.48 eV on Co, in the growth that favours each. So those differences aren't site preferences. In a growth in which the host is poorest in Si, the Te prefers the site of Si to that of Mn by 2.19 eV. In a growth in which the host is poorest in Mn, the Te prefers the site of Si to that of Mn by 1.08 eV. In a growth in which the host is poorest in Co, the Te prefers the site of Si to that of Mn by 1.08 eV. At saturation the heat on Si is 1.75 eV, with chemical potentials, counted from the elements at 0 K, of −0.25 eV for Te and −1.04 eV for Si, in equilibrium with elemental Co and solid MnTe from the Materials Project. The higher that is, the less dissolves.", "Relaxing moves the nearest atoms: 8 Co by 0.06 Å outwards on average; 6 Mn by 0.05 Å outwards on average. By the cell's stress and the host's bulk modulus, each atom of Te would swell the crystal by 10.8 Å³, or 99% of a mean atom's volume. For the fixed cell's strain, 0.08 eV has been taken off its energy there. For so large a misfit, larger cells changed the heats by up to 0.2 eV in our tests. The Te has next to no moment. It changes the crystal's net moment by +2.00 μB."]}, "run_times": {"this_property": ["Choice of a supercell: 2 s on 16 vCPUs (Intel Xeon).", "r²SCAN single point, 3 runs (4 atoms, 3,456 k-points, spin-polarised): 6 to 8 s each on 4 vCPUs (AMD EPYC), summing to 21 s.", "r²SCAN single point, 3 runs (64 atoms, 6×6×6 k-mesh, spin-polarised): 83 s to 2.9 min each on 16 vCPUs (AMD EPYC), summing to 5.8 min.", "r²SCAN relaxation in a fixed cell, 6 runs (64 atoms, 3×3×3 k-mesh, spin-polarised): from 34 s (4 steps) to 83 s (5 steps) on 16 vCPUs (AMD EPYC), summing to 4.8 min.", "Together these used 2.9 vCPU-hours.", "Its runs, timed or not, include those on the perfect crystal, but not any shared ones behind its elements' energies and its competing phases."]}}